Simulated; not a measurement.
{"formula": "TaMnFeSi", "space_group": "F-43m", "property": "orbital make-up of the electronic states", "method": {"name": "r²SCAN, with Löwdin's projections of the states", "program": "our DFT code", "known_error": "In our tests on 61 crystals, our DFT code and VASP agreed within 0.05 eV on a centre and 1 point on a share nine times in ten, but another choice of orbitals often changes a share by 10 to 60% of itself, and typically moves a centre by 0.1 eV, or by 0.3 for an early metal's d and 0.7 for a metal's p."}, "notes": ["Our DFT code projects the states on free atoms' orbitals, made orthogonal by Löwdin's method, and our own script averages over energy, so counts and shares are approximate.", "A shell's centre is the mean energy of the middle 80% of its filled states, over all its element's atoms, and its marks are the means around their 10% and 90% points. Its count includes its share of the bonds, so a formally empty shell has one too.", "Energies are from the valence-band top, and states are counted down to −12 eV, or −17 for Ta 5d and Si 3p. A shell may have gaps between its marks, so its centre is a mean and needn't be a level. Weight in a distant band can pull a mark far out, and the centre too.", "The shares of the highest filled and the lowest empty state are means over any states that are degenerate with them. Those within 0.3 eV can differ, since a flatter band nearby can outweigh that state.", "The rest of the states lies in shells that aren't named, such as most elements' outer s, or in no orbital, as between the atoms. Most metals' empty p shells aren't projected on, so their neighbours' counts and shares take in part of that weight.", "These states are calculated without spin–orbit coupling, which would split Ta 5d.", "The remaining notes are on the crystal's structure and ground state.", "r²SCAN puts the magnetic metals Cr, Fe and Co too low in energy beside many of their compounds, so one that has been made can seem unstable, most of all where that element is among its competing phases.", "In an intermetallic compound, boride, carbide or silicide of a transition metal, the gap in r²SCAN can be too wide as well as too narrow."], "structure": {"cell": {"a": 5.794}, "sites": [["Ta", "4a", 0, 0, 0], ["Mn", "4c", 0.25, 0.25, 0.25], ["Fe", "4d", 0.75, 0.75, 0.75], ["Si", "4b", 0.5, 0.5, 0.5]], "relaxed_in": "r²SCAN", "starting_structure": "a calculated one from the Open Quantum Materials Database"}, "values": {"filled_shells": {"Ta 5d": {"electrons_per_atom": 4.1, "centre_eV": -3.34, "lower_mark_eV": -6.6, "upper_mark_eV": -1.8}, "Mn 3d": {"electrons_per_atom": 6.2, "centre_eV": -1.6, "lower_mark_eV": -4.2, "upper_mark_eV": -0.5}, "Fe 3d": {"electrons_per_atom": 7.0, "centre_eV": -2.02, "lower_mark_eV": -4.1, "upper_mark_eV": -0.6}, "Si 3p": {"electrons_per_atom": 3.0, "centre_eV": -4.61, "lower_mark_eV": -6.5, "upper_mark_eV": -2.2}}, "shares_within_0.3_eV_of_the_valence_band_top_percent": {"Mn 3d": 47, "Fe 3d": 44, "Ta 5d": 3, "Si 3p": 1, "the rest": 4}, "shares_within_0.3_eV_of_the_conduction_band_bottom_percent": {"Ta 5d": 80, "Fe 3d": 11, "Mn 3d": 4, "Si 3p": 1, "the rest": 4}, "shares_of_the_highest_filled_state_percent": {"Fe 3d": 40, "Mn 3d": 40, "Ta 5d": 12, "Si 3p": 1, "the rest": 7}, "shares_of_the_lowest_empty_state_percent": {"Ta 5d": 96, "the rest": 4}}, "ground_state": {"method": "r²SCAN", "program": "our DFT code", "energy_above_hull_meV_per_atom": 126, "magnetic_order": "none"}, "run_times": {"this_property": ["Our DFT code, r²SCAN single point with density of states (4 atoms, 9×9×9 k-mesh, 17×17×17 k-mesh for the density of states): 14 s on 4 vCPUs (AMD EPYC)."]}}